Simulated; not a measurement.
{"formula": "NiIn", "space_group": "Pm-3m", "property": "optical response and colour of a metal", "method": {"name": "r²SCAN", "program": "dft", "known_error": "In our tests on 21 metals, its reflectance near 633 nm missed the measured one by 4 percentage points in the median, but by 19 to 28 in copper, TiN and AuAl₂, and in an earlier test by 38 in VN."}, "notes": ["The spectrum is that of independent particles, without local fields or spin–orbit coupling. The free electrons' damping isn't calculated, but taken as 0.1 eV. The transitions between bands are smeared by 0.1 eV, and their lifetimes, which would smooth peaks and dips, are left out.", "A reflectance is a flat surface's at normal incidence, and the colour is that of its mirror reflection in daylight. They and ε are means over polarisations. The film is free-standing and has that mean ε, and the sunlight is AM1.5G. The sphere is far smaller than the wavelength, and a value for a range is a mean over photon energy. The dip is the lowest clear local minimum from 390 to 750 nm, and its place is only rough.", "The lowest plasmon is taken as the first energy at which ε₁ rises through zero with an ε₂ under 2, or under 5 if that zero is sharp. The strongest peak of energy loss can lie far higher. Over 8 eV ε₁ often grazes zero, so the plasmon can be many eV wide, and another zero could have counted. Its energy hasn't been tested against measurement.", "The remaining notes are on the crystal's structure and ground state.", "A real form can lie above another if it is made at high pressure or temperature. DFT can also misrank two forms, as r²SCAN puts rutile above anatase, and hcp Co above bcc."], "caution": "The crystal's structure or ground state is in some doubt; see the notes after the results.", "structure": {"cell": {"a": 3.114}, "sites": [["Ni", "1a", 0, 0, 0], ["In", "1b", 0.5, 0.5, 0.5]], "relaxed_in": "r²SCAN", "starting_structure": "a calculated one from the Materials Project"}, "values": {"unscreened_plasma_energy_of_free_electrons_eV": 6.98, "lowest_plasmon_eV": 12.29, "interband_onset_eV": null, "reflectance_percent": {"450 nm": 32, "550 nm": 48, "633 nm": 44, "650 nm": 42}, "permittivity_at_633_nm": {"ε1": 3.5, "ε2": 14}, "dip_in_reflectance": {"wavelength_nm": 420, "reflectance_percent": 29}, "interband_ε2": {"0.5 eV": 0.34, "0.75 eV": 0.42, "1 eV": 2.2, "1.25 eV": 4.4, "1.5 eV": 6.6, "2 eV": 14, "3 eV": 6.7, "5 eV": 17}, "colour_CIELAB": {"L*": 74, "a*": -7, "b*": 15, "C*": 16}, "sunlight_absorbed_by_an_opaque_piece_percent": 42, "daylight_through_a_10_nm_film_percent": 33, "absorption_of_a_small_sphere_in_water_um2_per_um3": {"400 to 700 nm": 18, "700 to 1350 nm": 11}, "mean_interband_ε2_from_800_to_2500_nm": 2.8}, "ground_state": {"method": "r²SCAN", "program": "dft", "energy_above_hull_meV_per_atom": 106, "magnetic_order": "none"}, "notes_on_the_results": {"notes": ["The mean ε₁ first rises through zero at 1.66 eV, but with an ε₂ of 8.4 that is too damped to count as a plasmon. The lowest zero that is sharp, or has little loss, is the plasmon at 12.29 eV.", "Up to 8 eV, the mean ε₂ of the transitions between bands has local peaks of 14 at 2.1 eV, 19 at 3.5 eV and 23 at 4.7 eV. It is already over 1 at 0.3 eV, the lowest energy that is looked at, so no onset is given. But it falls under 1 higher up. Counting only energies below 5 eV, it stays there longest from 0.31 eV, and that stretch ends at 0.88 eV. A clear window, in which it stays under 1 just above the plasmon, is looked for only where the plasmon lies under 5 eV.", "Between 0.5 and 5 eV, a small sphere of it in water absorbs with its most prominent peak at 4.00 eV, where its cross-section for each volume is 45 μm² per μm³ and ε is −0.29 + 8.2i. The sphere's plasmon needs ε₁ near −3.5 and a small ε₂.", "The remaining notes are on the crystal's structure and ground state.", "The crystal lies 106 meV per atom above another structure of this formula, one from the Materials Project in space group P6/mmm."]}, "run_times": {"this_property": ["r²SCAN single point with independent-particle optics (2 atoms, 2,048 k-points, 16 empty bands): 10 s on 4 vCPUs (AMD EPYC)."]}}